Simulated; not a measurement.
{"formula": "Bi7Ir3O18", "space_group": "Cm", "property": "magnetic moments under pressure", "method": {"name": "r²SCAN, from cells of slightly less and more volume with the shape and atoms relaxed, at 0 K", "program": "dft", "known_error": "In our tests of r²SCAN on three strongly magnetic metals, the net moment's fall with pressure was within 12% of the measured one in two of them, but three times too small in YFe₂, and in 29 crystals whose d ln m/d ln V was 1 or more, another meta-GGA found no magnetic order in half, and typically differed by a factor of two in the rest."}, "notes": ["The values leave out spin–orbit coupling.", "The remaining notes are on the crystal's structure and ground state.", "Without a U, r²SCAN can turn an insulating oxide or halide with moments into a metal.", "The magnetic orders were compared without spin–orbit coupling, which is strong on Ir, and can change which is lowest.", "r²SCAN can give a metal moments that are too large, or that the real one lacks, and can choose the wrong order."], "structure": {"cell": {"a": 31.834, "b": 7.519, "c": 6.56, "beta": 95.74}, "sites": [["Bi", "2a", 0, 0, 0], ["Bi", "2a", 0.0871, 0, 0.6315], ["Bi", "2a", 0.1929, 0, 0.3711], ["Bi", "2a", 0.2862, 0, 0.036], ["Bi", "2a", 0.3871, 0, 0.3214], ["Bi", "2a", 0.4813, 0, 0.9791], ["Bi", "2a", 0.5877, 0, 0.7146], ["Bi", "2a", 0.6737, 0, 0.3513], ["Bi", "2a", 0.7837, 0, 0.139], ["Bi", "2a", 0.8895, 0, 0.2157], ["Bi", "4b", 0.1927, 0.2495, 0.8533], ["Bi", "4b", 0.4799, 0.2493, 0.5028], ["Ir", "4b", 0.0878, 0.2494, 0.1696], ["Ir", "4b", 0.2801, 0.2506, 0.5858], ["Ir", "4b", 0.3933, 0.251, 0.7713], ["O", "2a", 0.0179, 0, 0.6676], ["O", "2a", 0.0714, 0, 0.2163], ["O", "2a", 0.1632, 0, 0.6665], ["O", "2a", 0.2202, 0, 0.0344], ["O", "2a", 0.2654, 0, 0.6583], ["O", "2a", 0.4077, 0, 0.6986], ["O", "2a", 0.4531, 0, 0.3219], ["O", "2a", 0.5085, 0, 0.6817], ["O", "2a", 0.6051, 0, 0.1195], ["O", "2a", 0.6561, 0, 0.6962], ["O", "2a", 0.717, 0, 0.106], ["O", "2a", 0.7873, 0, 0.4987], ["O", "2a", 0.8853, 0, 0.8561], ["O", "2a", 0.9559, 0, 0.2466], ["O", "4b", 0.0269, 0.2867, 0.1036], ["O", "4b", 0.0821, 0.2836, 0.4584], ["O", "4b", 0.0949, 0.2163, 0.8802], ["O", "4b", 0.1492, 0.2132, 0.2311], ["O", "4b", 0.2191, 0.2817, 0.5333], ["O", "4b", 0.2661, 0.2836, 0.8766], ["O", "4b", 0.2843, 0.2138, 0.2918], ["O", "4b", 0.3366, 0.2184, 0.6764], ["O", "4b", 0.3892, 0.2144, 0.064], ["O", "4b", 0.4075, 0.2836, 0.4803], ["O", "4b", 0.4546, 0.282, 0.8222]], "relaxed_in": "r²SCAN", "starting_structure": "a guess, made by putting other elements into another crystal's structure, and relaxing or resizing it with learned potentials"}, "values": {"log_moment_slope_with_log_volume": 1.0, "hydrostatic_bulk_modulus_GPa": 83.9}, "ground_state": {"method": "r²SCAN", "program": "dft", "energy_above_hull_meV_per_atom": 15, "magnetic_order": "antiferromagnetic"}, "notes_on_the_results": {"notes": ["With 2% less and more volume (steps of 0.02 in ln V), and the shape and atoms relaxed, in the same magnetic order, the pressure changes by +1.77 and −1.59 GPa, which is a bulk modulus of 83.9 GPa. Each 1% of volume changes a by 0.55%, b by 0.22% and c by 0.29%, and the angles too.", "The integral of the spin density's size, which is 0.11 μB per atom, changes by −1.56% when squeezed and by +2.45% when stretched, so d ln m/d ln V is 1.00.", "The remaining notes are on the crystal's structure and ground state.", "Spin–orbit coupling takes the ground state's density of states at the Fermi level from 0.16 to 0.22 per eV per atom."]}, "run_times": {"this_property": ["r²SCAN relaxation in a fixed cell, 7 runs (112 atoms, 60 k-points, spin-polarised): from 19 min (7 steps) to 77 min (8 steps) on 32 vCPUs, summing to 4.0 h."]}}